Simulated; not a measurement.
{"formula": "Tl3PuF7", "space_group": "Cm", "property": "magnetic ordering temperature, exchange couplings and magnons", "method": {"name": "r²SCAN+U (U = 1 eV on Pu) fit to collinear orders' energies, with a classical Monte Carlo", "program": "The DFT code and UppASD 6.0.2", "known_error": "Our tests had too few crystals with such spins to give its error."}, "notes": ["These values belong to the calculated collinear order, which may well not be the real one, and another order would have others.", "The Curie–Weiss temperature is much rougher than an ordering temperature, and can have the wrong sign where couplings compete.", "With the same couplings, quantum spins S would have mean-field and Curie–Weiss temperatures (S + 1)/S times as large as these classical ones.", "With a U the couplings and magnons may still be too strong. Classical spins order too low, which can hide that in the temperature.", "The remaining notes are on the crystal's structure and ground state.", "r²SCAN+U can choose the wrong magnetic order, or give one to a crystal that really has none."], "caution": "The crystal's structure or ground state is in some doubt; see the notes after the results.", "structure": {"cell": {"a": 8.512, "b": 8.435, "c": 7.029, "beta": 118.4}, "sites": [["Tl", "2a", 0, 0, 0], ["Tl", "4b", -0.0078, 0.2461, 0.5252], ["Pu", "2a", 0.5418, 0, 0.0615], ["F", "2a", 0.3975, 0, 0.2552], ["F", "2a", 0.629, 0, 0.8105], ["F", "2a", 0.8478, 0, 0.2337], ["F", "4b", 0.1335, 0.2746, 0.255], ["F", "4b", 0.3563, 0.177, 0.8461]], "relaxed_in": "r²SCAN+U (U = 1 eV on Pu)", "starting_structure": "a calculated one from the Alexandria database"}, "values": {"curie_temperature_K": null}, "ground_state": {"method": "r²SCAN+U", "program": "dft", "energy_above_hull_meV_per_atom": 9, "magnetic_order": "ferromagnetic", "kind_of_order_is_decided_in_this_method": false}, "notes_on_the_results": {"notes": ["Because of the f moments of Pu, none of the figures below is given as a value.", "The couplings are from the energies of collinear orders, with the relaxed crystal held. 10 runs were made, in cells of up to 22 atoms. The k-meshes have 24 points. The order's distortion, which is averaged out of the structure, is left out of these runs too. It lowers the calculated order, so the model can understate that order's stability and its ordering temperature.", "They are fitted to E = −Σ J e·e over pairs of unit vectors, so a positive J favours parallel spins. There are 5 couplings, out to 8.4 Å, which take in those of longer bonds. They have as many terms as there are energies, so nothing tests the fit. The spins are Pu 4.0 μB, by the orders' net moments. Spin–orbit coupling is left out, and the functional describes the f moments of Pu badly, so what follows may be far from the truth.", "The chief couplings in meV, each with the first atom's number of such neighbours: Pu–Pu 0.00 (4 at 5.99 Å), +0.01 (2 at 7.03 Å), +0.01 (4 at 7.54 Å), +0.01 (2 at 8.06 Å), +0.01 (2 at 8.43 Å).", "All of one atom's couplings add up to: Pu +0.11 meV.", "In the model this order is stable against every small turn, so no spiral, canting or other order lies lower.", "In a classical Monte Carlo (UppASD) it orders at 0.33 K, against 0.42 K in mean field. The Curie–Weiss temperature is +0.42 K for these classical spins.", "Magnons, by UppASD's linear spin-wave theory without anisotropy: their band is 0.08 meV wide, and the stiffness D of ħω = Dq² is 0.43 meV Å², the geometric mean of three principal values that run from 0.19 to 0.85. That is an exchange stiffness A of 0.00 pJ/m.", "The remaining notes are on the crystal's structure and ground state.", "The crystal's relaxation moved far from the starting structure.", "The ground state's moments on plutonium are the spins alone, without the orbital moments that spin–orbit coupling brings. The real moments on plutonium, and their order, may be quite different, or they may vanish.", "The magnetic order is undecided, since the lowest states are too close to rank with confidence.", "The gap depends on the order: in r²SCAN+U and on the same k-points, another state, with opposed spins and no net moment, has a gap that is 0.11 eV wider.", "An order of the f orbitals strains the crystal by up to 0.5% and shifts atoms by up to 0.07 Å, which is averaged out in the structure that is given."]}, "run_times": {"this_property": ["r²SCAN+U single point, 6 runs (22 atoms, 24 k-points, spin-polarised): 5.8 to 11 min each on 4 vCPUs (Intel Xeon), summing to 53 min.", "r²SCAN+U single point, 4 runs (22 atoms, 24 k-points, spin-polarised): 96 s to 2.7 min each on 16 vCPUs (Intel Xeon), summing to 8.2 min.", "UppASD, classical Heisenberg Monte Carlo temperature scan with the model's ground state and spin waves (1 spin and 7 couplings per cell, supercells of some thousands of spins): 21 s on 16 vCPUs (Intel Xeon).", "Together these used 5.8 vCPU-hours."]}}